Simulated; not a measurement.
{"formula": "La2CoGaO6", "space_group": "R-3", "property": "electric field gradients and quadrupole couplings", "method": {"name": "r²SCAN+U (U = 2.3 eV on Co)", "program": "dft", "known_error": "In our tests on 74 crystals, none a known magnet or with a U, 83 quadrupole couplings lay typically 10% from the measured ones, but small ones can be far off, and in four salts with nearly degenerate d orbitals Fe's Mössbauer splittings were mostly 1.6 to 3 times too large."}, "notes": ["The gradients are for atoms at rest. Vzz is the tensor's principal value of largest size. A coupling is the size of eQVzz/h, for the isotope's tabulated quadrupole moment Q (Stone, IAEA, INDC(NDS)-0833, 2021).", "The remaining notes are on the crystal's structure and ground state.", "In a compound of low-spin Fe, Co or Ni without moments, the gap in r²SCAN+U can be too wide as well as too narrow."], "structure": {"cell": {"a": 5.466, "c": 13.174}, "sites": [["La", "6c", 0, 0, 0.2495], ["Co", "3a", 0, 0, 0], ["Ga", "3b", 0, 0, 0.5], ["O", "18f", 0.0041, 0.4488, 0.7493]], "relaxed_in": "r²SCAN+U (U = 2.3 eV on Co)", "starting_structure": "a calculated one from the Materials Project"}, "values": {"sites": {"La": {"Vzz_1e21_V_per_m2": 6.06, "asymmetry": 0.04, "isotope": "139La", "quadrupole_coupling_size_MHz": 30.2, "highest_NQR_line_MHz": 6.47}, "Co": {"Vzz_1e21_V_per_m2": -0.36, "asymmetry": 0.01, "isotope": "59Co", "quadrupole_coupling_size_MHz": 3.67, "highest_NQR_line_MHz": 0.785}, "Ga": {"Vzz_1e21_V_per_m2": 0.51, "asymmetry": 0.02, "Vzz_axis": "along c", "isotope": "69Ga", "quadrupole_coupling_size_MHz": 2.12, "highest_NQR_line_MHz": 1.06}, "O": {"Vzz_1e21_V_per_m2": 8.17, "asymmetry": 0.07, "isotope": "17O", "quadrupole_coupling_size_MHz": 5.06, "highest_NQR_line_MHz": 1.52}}}, "ground_state": {"method": "r²SCAN+U", "program": "dft", "energy_above_hull_meV_per_atom": 0, "magnetic_order": "none"}, "notes_on_the_results": {"notes": ["By Löwdin's projections, Ga's p orbital along the axis of Vzz holds 0.48 electrons, and the two across it 0.47 each on average. These counts move charge from anions to cations, so they compare only between sites with like neighbours, and to about 0.03 electron. In our tests an imbalance of under 0.2 electron followed the gradient poorly.", "The remaining notes are on the crystal's structure and ground state.", "The crystal's relaxation began in space group P-1 with 40 atoms in the primitive cell, and ended within 0.03 Å of the higher symmetry of space group R-3."]}, "run_times": {"this_property": ["r²SCAN+U single point with electric field gradients (40 atoms, 112 k-points): 82 s on 16 vCPUs (Intel Xeon).", "r²SCAN+U single point (40 atoms, 112 k-points): 2.8 min on 16 vCPUs (Intel Xeon).", "Together these used 66 vCPU-minutes."]}}